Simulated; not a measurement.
{"formula": "CsHI", "space_group": "Immm", "property": "orbital make-up of the electronic states", "method": {"name": "r²SCAN+rVV10, with Löwdin's projections of the states", "program": "our DFT code", "known_error": "In our tests on 61 crystals, our DFT code and VASP agreed within 0.05 eV on a centre and 1 point on a share nine times in ten, but another choice of orbitals often changes a share by 10 to 60% of itself, and typically moves a centre by 0.1 eV, or by 0.3 for an early metal's d and 0.7 for a metal's p."}, "notes": ["Our DFT code projects the states on free atoms' orbitals, made orthogonal by Löwdin's method, and our own script averages over energy, so counts and shares are approximate.", "A shell's centre is the mean energy of the middle 80% of its filled states, over all its element's atoms, and its marks are the means around their 10% and 90% points. Its count includes its share of the bonds, so a formally empty shell has one too.", "Energies are from the valence-band top, and states are counted down to −12 eV, or −17 for Cs 5p and I 5p. A shell may have gaps between its marks, so its centre is a mean and needn't be a level. Weight in a distant band can pull a mark far out, and the centre too.", "The shares of the highest filled and the lowest empty state are means over any states that are degenerate with them. Those within 0.3 eV can differ, since a flatter band nearby can outweigh that state.", "The empty d shell of Cs isn't projected on, so the other atoms' shares take in part of that weight.", "These states are calculated without spin–orbit coupling, which would split Cs 5p and I 5p.", "The remaining notes are on the crystal's structure and ground state.", "The gap in r²SCAN+rVV10 is typically 20 to 30% too narrow, by our tests.", "With spin–orbit coupling a gap in r²SCAN+rVV10 is usually too narrow, so it needn't be nearer the real one than the gap without."], "caution": "Some of these results are doubtful; see the notes after them.", "structure": {"cell": {"a": 5.229, "b": 5.495, "c": 17.496}, "sites": [["Cs", "4i", 0, 0, 0.3591], ["H", "4g", 0, 0.4317, 0], ["I", "4i", 0, 0, 0.143]], "relaxed_in": "r²SCAN+rVV10", "starting_structure": "a calculated one from the Alexandria database"}, "values": {"filled_shells": {"Cs 5p": {"electrons_per_atom": 6.0, "centre_eV": -7.13, "lower_mark_eV": -7.3, "upper_mark_eV": -7.0}, "H 1s": {"electrons_per_atom": 1.0, "centre_eV": -5.4, "lower_mark_eV": -5.8, "upper_mark_eV": -5.4}, "I 5p": {"electrons_per_atom": 5.8, "centre_eV": -0.35, "lower_mark_eV": -0.7, "upper_mark_eV": -0.1}}, "shares_within_0.3_eV_of_the_valence_band_top_percent": {"I 5p": 97, "the rest": 3}, "shares_within_0.3_eV_of_the_conduction_band_bottom_percent": {"H 1s": 3, "I 5p": 2, "the rest": 95}, "shares_of_the_highest_filled_state_percent": {"I 5p": 98, "the rest": 2}, "shares_of_the_lowest_empty_state_percent": {"H 1s": 1, "I 5p": 1, "the rest": 98}}, "ground_state": {"method": "r²SCAN+rVV10", "program": "our DFT code", "energy_above_hull_meV_per_atom": 76, "magnetic_order": "none"}, "notes_on_the_results": {"notes": ["The highest energy at which Cs 5p holds most of the states is −6.96 eV, and the next band begins 1.50 eV above that.", "The rest of the states lies in shells that aren't named, such as most elements' outer s, or in no orbital, as between the atoms. At the conduction-band bottom it is so large that the named shells are a poor description. Most metals' empty p shells aren't projected on, so their neighbours' counts and shares take in part of that weight.", "The remaining notes are on the crystal's structure and ground state.", "The crystal's strongest bonds, judged by their lengths, formed layers before its relaxation, and now form a three-dimensional network."]}, "run_times": {"this_property": ["Our DFT code, r²SCAN+rVV10 single point with density of states (6 atoms, 5×5×5 k-mesh, 11×11×11 k-mesh for the density of states): 25 s on 16 vCPUs (Intel Xeon)."]}}